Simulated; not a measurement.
{"series": "Core levels after adsorption of compounds of Hf on bare Pt(111)", "what_changes": "the ligands", "about": "These values are gathered from the members' own records, and the series may have further members that aren't given here. A pair of members is compared in the methods that have both. The methods disagree on it if two put it in opposite orders, each by more than any stated margin, and it's otherwise too close to tell if one is within that margin. Signs are counted likewise. A percentage is null where the mean size is within the margin. Agreement between methods doesn't show that they're right.", "quantities": [{"quantity": "Hf 4f7/2 binding energy from the Fermi level, in eV", "methods_and_checks": ["Plane-wave PAW DFT in VASP 6.6.1, as the difference of total energies with and without a core hole, corrected on a surface for the hole's periodic images. Each functional takes the same structure, which r²SCAN+rVV10 in our DFT code relaxed, mostly from a learned potential's proposal. Each element's binding energies are tied to one measured line, so the functionals' agreement on their size shows little, and it's their changes between members that test them. The runs have a frozen core, and on our test molecules r²SCAN's 2p shifts of Al, Si, P and S were on average 6 to 7% larger than all-electron PySCF's, by up to 0.6 eV, and some metals' were off by as large a share or more. A small shift whose initial- and final-state parts nearly cancel can be off by a larger one. A member with unlike atoms of an element gives the sort that its note names. Unless the quantity names an element, that atom can be of another element from one member to the next, as the one that binds comes first. Outside metals each face has its own zero, its vacuum level, so a change of binding energy between faces includes that of their potentials, and spectra wouldn't show it as it stands. Members can differ in their site and coverage, and their own records have the known errors."], "members": [{"member": "HfCl4", "note": "4f7/2 of Hf in HfCl4, bonded to 4 Cl, and to 2 Pt of the surface; its sort is unchecked against measurements", "r²SCAN": 15.83, "RPBE": 15.66, "PBEsol": 15.54}, {"member": "Hf(NMe2)4", "note": "4f7/2 of Hf in Hf(NMe2)4, bonded to 4 N, and to 2 Pt of the surface; its sort is unchecked against measurements", "r²SCAN": 15.18, "RPBE": 15.07, "PBEsol": 14.92}, {"member": "HfCp(NMe2)3", "note": "4f7/2 of Hf in HfCp(NMe2)3, bonded to 3 N and 5 C; its sort is unchecked against measurements", "r²SCAN": 16.19, "RPBE": 16.02, "PBEsol": 15.87}], "agreement": {"margin": 0.1, "all methods": {"on_each_member's_sign": {"agree": 3, "disagree": 0}, "on_each_pair's_order": {"agree": 3, "disagree": 0}}, "RPBE against r²SCAN": {"on_each_member's_sign": {"agree": 3, "disagree": 0}, "on_each_pair's_order": {"agree": 3, "disagree": 0}, "mean_difference": -0.15, "mean_absolute_difference_as_percent_of_the_mean_size": 1.0, "mean_absolute_difference_in_changes_between_members_as_percent_of_their_mean_size": 5.9}, "PBEsol against r²SCAN": {"on_each_member's_sign": {"agree": 3, "disagree": 0}, "on_each_pair's_order": {"agree": 3, "disagree": 0}, "mean_difference": -0.29, "mean_absolute_difference_as_percent_of_the_mean_size": 1.8, "mean_absolute_difference_in_changes_between_members_as_percent_of_their_mean_size": 5.9}}}, {"quantity": "shift of the named atom's line from the free molecule's, in eV", "methods_and_checks": ["Plane-wave PAW DFT in VASP 6.6.1, as the difference of total energies with and without a core hole, corrected on a surface for the hole's periodic images. Each functional takes the same structure, which r²SCAN+rVV10 in our DFT code relaxed, mostly from a learned potential's proposal. Each element's binding energies are tied to one measured line, so the functionals' agreement on their size shows little, and it's their changes between members that test them. The runs have a frozen core, and on our test molecules r²SCAN's 2p shifts of Al, Si, P and S were on average 6 to 7% larger than all-electron PySCF's, by up to 0.6 eV, and some metals' were off by as large a share or more. A small shift whose initial- and final-state parts nearly cancel can be off by a larger one. A member with unlike atoms of an element gives the sort that its note names. Unless the quantity names an element, that atom can be of another element from one member to the next, as the one that binds comes first. Outside metals each face has its own zero, its vacuum level, so a change of binding energy between faces includes that of their potentials, and spectra wouldn't show it as it stands. Members can differ in their site and coverage, and their own records have the known errors."], "members": [{"member": "HfCl4", "note": "4f7/2 of Hf in HfCl4, bonded to 4 Cl, and to 2 Pt of the surface; counted from free HfCl4's Hf bonded to 4 Cl; its sort is unchecked against measurements", "r²SCAN": -2.66, "RPBE": -2.72, "PBEsol": -2.51}, {"member": "Hf(NMe2)4", "note": "4f7/2 of Hf in Hf(NMe2)4, bonded to 4 N, and to 2 Pt of the surface; counted from free Hf(NMe2)4's Hf bonded to 4 N; its sort is unchecked against measurements", "r²SCAN": 0.77, "RPBE": 0.6, "PBEsol": 0.84}, {"member": "HfCp(NMe2)3", "note": "4f7/2 of Hf in HfCp(NMe2)3, bonded to 3 N and 5 C; counted from free HfCp(NMe2)3's Hf bonded to 3 N and 5 C; its sort is unchecked against measurements", "r²SCAN": 1.53, "RPBE": 1.31, "PBEsol": 1.54}], "agreement": {"margin": 0.1, "all methods": {"on_each_member's_sign": {"agree": 3, "disagree": 0}, "on_each_pair's_order": {"agree": 3, "disagree": 0}}, "RPBE against r²SCAN": {"on_each_member's_sign": {"agree": 3, "disagree": 0}, "on_each_pair's_order": {"agree": 3, "disagree": 0}, "mean_difference": -0.15, "mean_absolute_difference_as_percent_of_the_mean_size": 9.1, "mean_absolute_difference_in_changes_between_members_as_percent_of_their_mean_size": 3.8}, "PBEsol against r²SCAN": {"on_each_member's_sign": {"agree": 3, "disagree": 0}, "on_each_pair's_order": {"agree": 3, "disagree": 0}, "mean_difference": 0.0767, "mean_absolute_difference_as_percent_of_the_mean_size": 4.6, "mean_absolute_difference_in_changes_between_members_as_percent_of_their_mean_size": 3.3}}}, {"quantity": "shift from the substrate's own line, of a surface atom that the species has changed, in eV", "methods_and_checks": ["Plane-wave PAW DFT in VASP 6.6.1, as the difference of total energies with and without a core hole, corrected on a surface for the hole's periodic images. Each functional takes the same structure, which r²SCAN+rVV10 in our DFT code relaxed, mostly from a learned potential's proposal. Each element's binding energies are tied to one measured line, so the functionals' agreement on their size shows little, and it's their changes between members that test them. The runs have a frozen core, and on our test molecules r²SCAN's 2p shifts of Al, Si, P and S were on average 6 to 7% larger than all-electron PySCF's, by up to 0.6 eV, and some metals' were off by as large a share or more. A small shift whose initial- and final-state parts nearly cancel can be off by a larger one. A member with unlike atoms of an element gives the sort that its note names. Unless the quantity names an element, that atom can be of another element from one member to the next, as the one that binds comes first. Outside metals each face has its own zero, its vacuum level, so a change of binding energy between faces includes that of their potentials, and spectra wouldn't show it as it stands. Members can differ in their site and coverage, and their own records have the known errors."], "members": [{"member": "HfCl4", "note": "4f7/2 of surface Pt bonded to 9 Pt, and to Cl of the species; its sort is unchecked against measurements", "r²SCAN": 0.03, "RPBE": 0.0, "PBEsol": 0.0}, {"member": "Hf(NMe2)4", "note": "4f7/2 of surface Pt bonded to 9 Pt, and to N of the species; its sort is unchecked against measurements", "r²SCAN": 0.54, "RPBE": 0.45, "PBEsol": 0.43}, {"member": "HfCp(NMe2)3", "note": "4f7/2 of surface Pt bonded to 9 Pt, and to N of the species; its sort is unchecked against measurements", "r²SCAN": 0.42, "RPBE": 0.35, "PBEsol": 0.35}], "agreement": {"margin": 0.1, "all methods": {"on_each_member's_sign": {"agree": 2, "disagree": 0, "too_close_to_tell": 1}, "on_each_pair's_order": {"agree": 2, "disagree": 0, "too_close_to_tell": 1}}, "RPBE against r²SCAN": {"on_each_member's_sign": {"agree": 2, "disagree": 0, "too_close_to_tell": 1}, "on_each_pair's_order": {"agree": 2, "disagree": 0, "too_close_to_tell": 1}, "mean_difference": -0.0633, "mean_absolute_difference_as_percent_of_the_mean_size": 19.2, "mean_absolute_difference_in_changes_between_members_as_percent_of_their_mean_size": 11.8}, "PBEsol against r²SCAN": {"on_each_member's_sign": {"agree": 2, "disagree": 0, "too_close_to_tell": 1}, "on_each_pair's_order": {"agree": 2, "disagree": 0, "too_close_to_tell": 1}, "mean_difference": -0.07, "mean_absolute_difference_as_percent_of_the_mean_size": 21.2, "mean_absolute_difference_in_changes_between_members_as_percent_of_their_mean_size": 15.7}}}, {"quantity": "N 1s binding energy from the Fermi level, in eV", "methods_and_checks": ["Plane-wave PAW DFT in VASP 6.6.1, as the difference of total energies with and without a core hole, corrected on a surface for the hole's periodic images. Each functional takes the same structure, which r²SCAN+rVV10 in our DFT code relaxed, mostly from a learned potential's proposal. Each element's binding energies are tied to one measured line, so the functionals' agreement on their size shows little, and it's their changes between members that test them. The runs have a frozen core, and on our test molecules r²SCAN's 2p shifts of Al, Si, P and S were on average 6 to 7% larger than all-electron PySCF's, by up to 0.6 eV, and some metals' were off by as large a share or more. A small shift whose initial- and final-state parts nearly cancel can be off by a larger one. A member with unlike atoms of an element gives the sort that its note names. Unless the quantity names an element, that atom can be of another element from one member to the next, as the one that binds comes first. Outside metals each face has its own zero, its vacuum level, so a change of binding energy between faces includes that of their potentials, and spectra wouldn't show it as it stands. Members can differ in their site and coverage, and their own records have the known errors."], "members": [{"member": "Hf(NMe2)4", "note": "1s of N in Hf(NMe2)4, bonded to 2 C and Hf, and to Pt of the surface; its sort is unchecked against measurements", "r²SCAN": 397.94, "RPBE": 398.0, "PBEsol": 398.15}, {"member": "HfCp(NMe2)3", "note": "1s of N in HfCp(NMe2)3, bonded to 2 C and Hf, and to Pt of the surface; its sort is unchecked against measurements", "r²SCAN": 398.76, "RPBE": 398.79, "PBEsol": 398.92}], "agreement": {"margin": 0.1, "all methods": {"on_each_member's_sign": {"agree": 2, "disagree": 0}, "on_each_pair's_order": {"agree": 1, "disagree": 0}}, "RPBE against r²SCAN": {"on_each_member's_sign": {"agree": 2, "disagree": 0}, "on_each_pair's_order": {"agree": 1, "disagree": 0}, "mean_difference": 0.045, "mean_absolute_difference_as_percent_of_the_mean_size": 0.0, "mean_absolute_difference_in_changes_between_members_as_percent_of_their_mean_size": 3.7}, "PBEsol against r²SCAN": {"on_each_member's_sign": {"agree": 2, "disagree": 0}, "on_each_pair's_order": {"agree": 1, "disagree": 0}, "mean_difference": 0.185, "mean_absolute_difference_as_percent_of_the_mean_size": 0.0, "mean_absolute_difference_in_changes_between_members_as_percent_of_their_mean_size": 6.1}}}, {"quantity": "C 1s binding energy from the Fermi level, in eV", "methods_and_checks": ["Plane-wave PAW DFT in VASP 6.6.1, as the difference of total energies with and without a core hole, corrected on a surface for the hole's periodic images. Each functional takes the same structure, which r²SCAN+rVV10 in our DFT code relaxed, mostly from a learned potential's proposal. Each element's binding energies are tied to one measured line, so the functionals' agreement on their size shows little, and it's their changes between members that test them. The runs have a frozen core, and on our test molecules r²SCAN's 2p shifts of Al, Si, P and S were on average 6 to 7% larger than all-electron PySCF's, by up to 0.6 eV, and some metals' were off by as large a share or more. A small shift whose initial- and final-state parts nearly cancel can be off by a larger one. A member with unlike atoms of an element gives the sort that its note names. Unless the quantity names an element, that atom can be of another element from one member to the next, as the one that binds comes first. Outside metals each face has its own zero, its vacuum level, so a change of binding energy between faces includes that of their potentials, and spectra wouldn't show it as it stands. Members can differ in their site and coverage, and their own records have the known errors."], "members": [{"member": "Hf(NMe2)4", "note": "1s of C in Hf(NMe2)4, bonded to 3 H and N; its sort is unchecked against measurements", "r²SCAN": 284.58, "RPBE": 284.6, "PBEsol": 284.55}, {"member": "HfCp(NMe2)3", "note": "1s of C in HfCp(NMe2)3, bonded to 3 H and N; its sort is unchecked against measurements", "r²SCAN": 285.19, "RPBE": 285.17, "PBEsol": 285.11}], "agreement": {"margin": 0.1, "all methods": {"on_each_member's_sign": {"agree": 2, "disagree": 0}, "on_each_pair's_order": {"agree": 1, "disagree": 0}}, "RPBE against r²SCAN": {"on_each_member's_sign": {"agree": 2, "disagree": 0}, "on_each_pair's_order": {"agree": 1, "disagree": 0}, "mean_difference": 0.0, "mean_absolute_difference_as_percent_of_the_mean_size": 0.0, "mean_absolute_difference_in_changes_between_members_as_percent_of_their_mean_size": 6.6}, "PBEsol against r²SCAN": {"on_each_member's_sign": {"agree": 2, "disagree": 0}, "on_each_pair's_order": {"agree": 1, "disagree": 0}, "mean_difference": -0.055, "mean_absolute_difference_as_percent_of_the_mean_size": 0.0, "mean_absolute_difference_in_changes_between_members_as_percent_of_their_mean_size": 8.2}}}]}